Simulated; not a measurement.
{"formula": "Sr3Sb2O", "space_group": "Pbam", "property": "Mössbauer parameters", "of": {"nucleus": "121Sb"}, "method": {"name": "r²SCAN+rVV10", "program": "dft", "known_error": "In our tests its isomer shifts missed 16 measured ones by 0.5 mm/s on average, and its quadrupole couplings missed 83 measured ones of various elements, three of them Sb's, by 10% in the median."}, "notes": ["The parameters are for atoms at rest. Velocities are for the γ ray of 37.13 keV. The coupling is eQVzz, for the ground level's tabulated quadrupole moment Q of −543 mb (Stone, IAEA, INDC(NDS)-0833, 2021). A site's number counts its element's sites in the structure's order.", "The isomer shift is against InSb, from the density at the nucleus by a straight line that is fitted to the measured shifts of 16 sites. In our tests that line put InSb itself at +0.47 mm/s, and not at zero. How well it ranks similar crystals hasn't been tested.", "Spin–orbit coupling is left out, which can move the gradients at and beside Sb. In our tests it moved some heavy elements' by next to nothing, and Bi's in Bi₂Se₃ by over half."], "caution": "The crystal's structure or ground state is in some doubt; see the notes after the results.", "values": {"sites": {"Sb1": {"isomer_shift_mm_per_s": 0.96, "quadrupole_coupling_mm_per_s": -20.83, "Vzz_1e21_V_per_m2": 47.5, "asymmetry": 0.01, "Vzz_axis": "along b (towards a neighbouring Sb)"}, "Sb2": {"isomer_shift_mm_per_s": 0.9, "quadrupole_coupling_mm_per_s": -20.34, "Vzz_1e21_V_per_m2": 46.4, "asymmetry": 0.08, "Vzz_axis": "towards a neighbouring Sb"}}, "mean_isomer_shift_mm_per_s": 0.93}, "structure": {"cell": {"a": 11.822, "b": 12.132, "c": 4.838}, "sites": [["Sr", "4g", 0.029, 0.1732, 0], ["Sr", "4g", 0.1811, 0.5198, 0], ["Sr", "4h", 0.2463, 0.7375, 0.5], ["Sb", "4h", 0.0094, 0.3824, 0.5], ["Sb", "4h", 0.1175, 0.9746, 0.5], ["O", "4g", 0.2291, 0.1959, 0]], "relaxed_in": "r²SCAN+rVV10", "starting_structure": "a guess, made by putting other elements into another crystal's structure, and relaxing or resizing it with learned potentials"}, "ground_state": {"method": "r²SCAN+rVV10", "program": "dft", "energy_above_hull_meV_per_atom": 45, "magnetic_order": "none"}, "notes_on_the_results": {"notes": ["By Löwdin's projections, Sb1's valence shell holds 1.48 s and 3.79 p electrons, of which the p orbital along the axis of Vzz holds 0.93 electrons, and the two across it 1.43 each on average; Sb2's valence shell holds 1.47 s and 3.78 p electrons, of which the p orbital along the axis of Vzz holds 0.93 electrons, and the two across it 1.42 each on average. These counts move charge from anions to cations, so they compare only between sites with like neighbours, and to about 0.03 electron. In our tests such counts followed large changes of a gradient, but not always those of about 10%. In a few test crystals an s electron was worth about −19 mm/s of shift, and a p electron +1.", "The remaining notes are on the crystal's structure and ground state.", "In r²SCAN+rVV10, a gap as narrow as this crystal's is often half the real one, or less."]}, "run_times": {"this_property": ["r²SCAN+rVV10 single point with electric field gradients (24 atoms, 72 k-points): 30 s on 16 vCPUs (Intel Xeon).", "r²SCAN+rVV10 single point (24 atoms, 72 k-points): 26 s on 16 vCPUs (Intel Xeon).", "Together these used 15 vCPU-minutes."]}}